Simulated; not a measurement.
{"step": "Co(PF3)4* → Co(PF3)3* + PF3*", "face": "CoAl(110)", "about": "Part of a network of reactions for the thermal atomic layer deposition of CoAl on itself. The slab was cut from the crystal at rev-vdW-DF2's lattice (a = 2.839 Å), and is 6.2 Å thick, with its lowest 50% of atoms held and Al and Co outermost. It's the face that NiAl and RhAl have lowest in rev-vdW-DF2, and its surface energy is 5% above that of CoAl's own lowest, (210), at the middle of the film's range of chemical potentials. In rev-vdW-DF2's tests of this slab with Cl, CO and an adatom, a finer k-mesh than the energies' moved an energy of adsorption by up to 0.02 eV (0.8%), a wider cell (where the site was the same) by 0.006 eV (0.3%), and more held layers by 0.04 eV (1.9%), where the percentages are of those energies' mean size. The clean slab has no moment in rev-vdW-DF2, but r²SCAN+rVV10 has a magnetic state that is 41 meV an atom lower, which isn't used.", "method": "Plane-wave PAW DFT in our DFT code. rev-vdW-DF2 made the structures and vibrations, from starts that learned potentials proposed, and r²SCAN+rVV10, optB88-vdW and RPBE are single points on those structures. optB88-vdW is close kin to rev-vdW-DF2, so their agreement shows little, and RPBE has no dispersion, so it binds large fragments too weakly. A star marks what is adsorbed. Each fragment is alone in its cell on a clean face, where a film that grows is crowded and rough. Energies are electronic, with no zero-point energy unless they say so. The slab is Al56Co56, with its lowest 56 atoms held, in a cell of 1.60 nm² by 25 Å, with a dipole correction. Its k-mesh is 2×2 shifted for structures and 2×2 shifted for energies, which are extrapolated from a Gaussian smearing of 0.2 eV. Each energy had a search for lower electronic states. rev-vdW-DF2's also tested for a magnet, and the other methods have spin only where it found one. Wavenumbers are with the slab held still, so by the reduced mass the stretch of a bond to one of its atoms is too low, by up to about half where that atom is much the lighter. Reactants and products are each at their lowest found, and apart, from runs that aren't among those timed here. Atoms count as bonded within 1.22 times the sum of their covalent radii plus 0.1 Å, and hollows of different stacking aren't told apart.", "search": "The learned potential PET-MAD began 18 scans and 40 guesses with the bonds half made, and refined the lowest, which it also tried at 24 other places. Another learned potential climbed from 32 copies of the lowest tops. DFT tried 1 of the lowest paths, and a lower one may exist. Moves between sites and conformers are taken to be faster than the step. One calculator jumped between all these structures, which is the likely cause of any warning on its trajectory's energy.", "known_errors": ["Against 15 barriers of small molecules on Ru, Rh, Ir and NiAl, derived from measurements (three are those of functionals that match molecular beams, one of them RPBE), the mean absolute error was 0.41 eV (46% of the mean size) in rev-vdW-DF2, 0.50 (55%) in r²SCAN+rVV10, 0.35 (39%) in optB88-vdW and 0.16 (18%) in RPBE. On average rev-vdW-DF2 put the 7 from the gas 0.56 eV (77%) too low, the 5 splittings on the surface 0.29 eV (31%) too low and the 3 recombinations 0.28 eV (22%) too high. In rev-vdW-DF2, 29 differences between them of over 0.2 eV (0.87 on average) were 58% off, and 86% had the right sign. So rev-vdW-DF2 missed our pass mark (0.2 eV and 25%, with differences under 50% off and 85% right in sign). RPBE met it. Trends between faces are barely tested. No measured case had a halogen, a precursor or a large ligand, or was on Mo or a silicide.", "In all 26 whole reactions that were checked against tabulated enthalpies (of metal halides, carbonyls and RuO₄), all four methods put the way from the gaseous precursor to the film too far uphill, by a mean 1.6 to 1.9 eV a molecule (47% to 57% of the mean size). Their spread doesn't show this error, and how it's shared among the steps is unknown.", "A random 162 steps were searched again on PET-MAD alone, about three times as hard and from another seed. In rev-vdW-DF2 its top was over 0.1 eV lower (about 14% of a typical barrier) in 24, and that much higher in 11. Only 10 of the lower ones were converged saddles that lead to the products, and those were at most 0.5 eV lower.", "As a test of the program alone, VASP made r²SCAN+rVV10 single points on the same structures for 1099 steps of smaller fragments without spin. Its barriers differed from our DFT code's by a mean 0.004 eV (0.6% of their mean size), and by at most 0.03."], "outcome": "The top is a saddle that was converged on DFT's forces, with a negative curvature along its mode. DFT relaxations from its two sides gave the structures before and after it. Those could stop at 0.05 eV/Å, so either may be a shelf and no true minimum.", "top_above_the_reactants_eV": {"rev-vdW-DF2": 0.31, "r²SCAN+rVV10": 0.39, "optB88-vdW": 0.3, "RPBE": 0.04, "range": "0.35 eV, 135% of their mean size (0.09 eV without RPBE)"}, "reaction_energy_eV": {"rev-vdW-DF2": -1.39, "r²SCAN+rVV10": -1.43, "optB88-vdW": -1.44, "RPBE": -1.92, "range": "0.53 eV, 34% of their mean size (0.05 eV without RPBE)", "signs": "agree"}, "rates": {"about": "By transition-state theory, at kT/h over the highest in free energy of the top and the two sides, with no tunnelling, diffusion or count of equivalent paths. Where two fragments meet, a constant is per site, and is to be multiplied by both coverages. The adsorbate's atoms vibrate harmonically on a rigid slab, with imaginary modes and those under 50 cm⁻¹ raised to that, which understates the entropy of what is loosely bound.", "°C": [200, 300, 400], "forward": {"rev-vdW-DF2_zero_point_change_to_the_top_eV": -0.02, "rev-vdW-DF2_prefactor_over_the_top_at_300_°C_per_s": "1.7e+13", "log10_rate_constant_per_s": {"rev-vdW-DF2": [10.1, 10.7, 11.1], "r²SCAN+rVV10": [9.3, 10.0, 10.5], "optB88-vdW": [10.3, 10.8, 11.2], "RPBE": [13.0, 13.1, 13.1], "range": [3.7, 3.1, 2.6], "range_without_RPBE": [1.0, 0.8, 0.7]}}, "backward": {"rev-vdW-DF2_zero_point_change_to_the_top_eV": -0.04, "rev-vdW-DF2_prefactor_over_the_top_at_300_°C_per_s": "1.7e+11", "log10_rate_constant_per_s": {"rev-vdW-DF2": [-6.5, -3.3, -1.2], "r²SCAN+rVV10": [-7.7, -4.4, -2.1], "optB88-vdW": [-6.9, -3.7, -1.5], "RPBE": [-9.3, -5.7, -3.2], "range": [2.8, 2.4, 2.0], "range_without_RPBE": [1.2, 1.1, 0.9]}}}, "in_rev-vdW-DF2": {"apart": {"Co(PF3)4*": "Co to 1 Al and 2 Co; F to 1 Co (×2); P to 1 Co (×2)", "Co(PF3)3*": "Co to 2 Al", "PF3*": "P to 1 Co"}, "along_the_path": {"before": {"eV_against_the_top_on_the_structures_mesh": -0.3, "parting_Co1–P3_Å": 2.32, "bonded": "Co to 1 Al and 2 Co; F to 1 Co (×2); P to 1 Co (×2)"}, "top": {"eV_against_the_top_on_the_structures_mesh": 0.0, "parting_Co1–P3_Å": 3.1, "bonded": "Co to 1 Al and 2 Co; P to 2 Al and 2 Co; P to 1 Co; F to 1 Co"}, "after": {"eV_against_the_top_on_the_structures_mesh": -1.22, "parting_Co1–P3_Å": 4.58, "bonded": "Co to 2 Al and 2 Co; P to 1 Co (×2); F to 1 Co"}}, "at_the_top": {"bonds_to_the_slab_Å": {"Co1–Co(s)": [2.51, 2.67], "Co1–Al(s)": [2.59], "P3–Co(s)": [2.17, 2.31], "P3–Al(s)": [2.79, 2.87], "P15–Co(s)": [2.17], "F16–Co(s)": [2.02]}, "own_bonds_Å": {"F2–P3": 1.67, "P3–F4": 1.61, "P3–F5": 1.6, "Co1–P7": 2.11, "F6–P7": 1.58, "P7–F8": 1.57, "P7–F9": 1.57, "Co1–P11": 2.11, "F10–P11": 1.59, "P11–F12": 1.58, "P11–F13": 1.58, "Co1–P15": 2.17, "F14–P15": 1.61, "P15–F16": 1.82, "P15–F17": 1.61}, "bader_charge_e": -1.25, "bader_charges_e": {"Co1": -0.16, "F2": -0.78, "P3": 1.86, "F4": -0.81, "F5": -0.8, "F6": -0.79, "P7": 2.38, "F8": -0.78, "F9": -0.78, "F10": -0.81, "P11": 2.3, "F12": -0.8, "F13": -0.79, "F14": -0.78, "P15": 1.85, "F16": -0.74, "F17": -0.8}, "work_function_eV": {"clean": 5.01, "with_it": 5.6}, "d_band_centre_of_the_bonded_atoms_when_clean_eV": -0.72, "moment_of_the_cell_μB": 0.81, "largest_move_of_a_slab_atom_Å": 0.31, "wavenumbers_cm-1": "122i 22 41 55 60 67 75 80 91 93 103 109 112 125 134 168 180 183 191 200 201 206 210 229 273 288 298 311 338 341 352 359 367 375 380 385 479 481 491 511 586 708 723 746 750 780 798 805 821 839 854", "structure_Å": "Co1 0.00 0.00 2.08; F2 3.53 3.07 2.25; P3 2.23 2.13 1.78; F4 1.27 3.07 2.67; F5 2.69 1.06 2.88; F6 -1.26 2.45 3.73; P7 -0.43 1.11 3.82; F8 -1.29 0.40 4.94; F9 0.72 1.59 4.78; F10 0.72 -3.04 2.89; P11 1.08 -1.50 3.09; F12 2.65 -1.65 3.02; F13 0.97 -1.49 4.67; F14 -1.79 -1.93 3.30; P15 -2.00 -0.86 2.11; F16 -3.50 -1.85 1.84; F17 -2.98 0.18 2.85; Al(s) 1.05 -1.23 0.05; Co(s) 1.17 1.31 0.07; Co(s) -1.39 -0.51 0.05; Al(s) 0.98 3.78 -0.09; Al(s) 3.44 0.30 -0.08; Co(s) 3.32 2.81 -0.15; Co(s) -3.58 -2.08 -0.17"}}, "notes": ["Whatever has over nine atoms other than H is in a wider cell than the rest. Each energy is taken against its own cell's clean slab."], "doubts": ["Some of these results are doubtful; see the notes after them."], "notes_on_the_results": {"doubts": ["The top has a moment, but r²SCAN+rVV10 would make the whole slab a magnet. So that method ran without spin, and its energy includes rev-vdW-DF2's change with spin, of -0.01 eV."]}, "run_times": ["a search for a fragment's poses with the learned potential PET-MAD (129 atoms): 1,675 s on 16 vCPUs (AMD EPYC).", "a search for a step's saddles with the learned potential PET-MAD (129 atoms): 1,617 s on 16 vCPUs (AMD EPYC).", "rev-vdW-DF2 search for a saddle and its ends in our DFT code, with the learned potential PET-MAD choosing the steps (129 atoms): 6,767 s on 16 vCPUs (Intel Xeon).", "rev-vdW-DF2 relaxation of a slab in our DFT code (112 atoms): 90 s on 16 vCPUs (AMD EPYC).", "rev-vdW-DF2 single point on a slab in our DFT code, with a search for lower electronic states, 4 runs (112 to 129 atoms): 39 to 1,706 s each on 16 vCPUs (AMD EPYC, Intel Xeon).", "r²SCAN+rVV10 single point on a slab in our DFT code, with a search for lower electronic states, 2 runs (112 to 129 atoms): 209 to 229 s each on 16 vCPUs (AMD EPYC).", "optB88-vdW single point on a slab in our DFT code, with a search for lower electronic states, 2 runs (112 to 129 atoms): 59 to 2,446 s each on 16 vCPUs (AMD EPYC).", "RPBE single point on a slab in our DFT code, with a search for lower electronic states, 2 runs (112 to 129 atoms): 37 to 3,462 s each on 16 vCPUs (AMD EPYC, Intel Xeon).", "searches for saddles and their ends with a learned potential, and not DFT (129 atoms): 42 s on one shared H100.", "rev-vdW-DF2 force constants of an adsorbate by finite differences in our DFT code, 3 runs (129 atoms): 1,197 to 5,794 s each on 16 vCPUs (AMD EPYC, Intel Xeon)."]}